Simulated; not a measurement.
{"formula": "Mn2RuAl", "space_group": "F-43m", "property": "magnetic ground state among collinear orders", "method": {"name": "r²SCAN", "program": "dft", "known_error": "On metals of V to Ni other than oxides and halides in our tests, it told rightly whether a magnet has a net moment or is an antiferromagnet in 82 of 96, made strong magnets' net moments 14% too large on average, and gave moments to 13 of 22 that have no magnetic order. Its competing phases and elements may have used any of our builds. Put on one zero, their energies agreed within 0.13 meV per atom in nine of ten, but about one magnetic run in fifty ended in another state."}, "notes": ["The moments are spins alone, and a site's is that within a sphere whose radius is about 0.4 of its atom's shortest bond.", "A label such as Mn1 counts that element's sites, in the structure's order.", "Plain r²SCAN's moments in the antiferromagnetic metals that we tested were about right where the measured ones are large, but 1 to 2 μB too high where those are about 2 μB or less. Plain r²SCAN also gives moments, small or large, to many metals that have no magnetic order.", "r²SCAN's large moments on Mn made several metals' volumes over 5% too large in our tests."], "caution": "Some of these results are doubtful; see the notes after them.", "values": {"magnetic_order": "antiferromagnetic", "kind_of_order_is_decided_in_this_method": true, "net_moment_μB_per_formula_unit": 0.0, "site_moments_μB": {"Mn1": [3.66, -3.66], "Mn2": [3.61, -3.61], "Ru": [0.08, -0.08]}, "list_of_orders": [{"order": "the ground state's order (spins opposed in 1/4 of the Mn1–Mn2 pairs at 2.62 Å, half of the Mn1–Mn1 pairs at 4.29 Å and half of the Mn2–Mn2 pairs at 4.29 Å)", "energy_meV_per_magnetic_atom": -171}, {"order": "spins opposed in all of the Mn1–Mn2 pairs at 2.62 Å, none of the Mn1–Mn1 pairs at 4.29 Å and none of the Mn2–Mn2 pairs at 4.29 Å", "energy_meV_per_magnetic_atom": -138}, {"order": "spins opposed in 3/4 of the Mn1–Mn2 pairs at 2.62 Å, half of the Mn1–Mn1 pairs at 4.29 Å and half of the Mn2–Mn2 pairs at 4.29 Å", "energy_meV_per_magnetic_atom": -120}, {"order": "parallel spins", "energy_meV_per_magnetic_atom": 0}]}, "structure": {"cell": {"a": 6.054}, "sites": [["Mn", "4a", 0, 0, 0], ["Mn", "4c", 0.25, 0.25, 0.25], ["Ru", "4b", 0.5, 0.5, 0.5], ["Al", "4d", 0.75, 0.75, 0.75]], "relaxed_in": "r²SCAN", "starting_structure": "a calculated one from the Alexandria database"}, "ground_state": {"method": "r²SCAN", "program": "dft", "energy_above_hull_meV_per_atom": 17}, "notes_on_the_results": {"notes": ["By their coarse meshes of k-points, the list's energies can be several meV off.", "Spins are opposed in 1/4 of the Mn1–Mn2 pairs at 2.62 Å.", "This is the lowest state found from eight collinear starts. The list's distances and energies, per Mn, are from rougher runs with fewer k-points, on the structure relaxed from parallel spins. With the two compared states relaxed and with the full k-points, this state lies 189 meV per Mn below parallel spins. The list leaves out further states, from −108 up.", "In its magnetic order, a distortion strains the crystal by up to 0.4% and shifts atoms by up to 0.07 Å, which is averaged out in the structure that is given."]}}